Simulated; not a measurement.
{"formula": "AlTaO4", "space_group": "I4_1md", "property": "point defect", "of": {"defect": "interstitial H"}, "method": {"name": "HSE06 supercell at one k-point, with the atoms held where r²SCAN left them after a search in PBEsol, and corrected for its size", "program": "VASP 6.6.1, with our DFT code for the band gap and the permittivities, and pydefect 0.10.1 for the correction"}, "notes": ["Charges from +1 to −1 were calculated, in a supercell of 96 atoms whose images lie 10.9 Å apart. There, at one mean-value k-point, away from Γ, VASP relaxed twelve defect structures with PBEsol, and then, with r²SCAN, the best at each charge that the defect held. A relaxation stops, often at its first step in the second functional, once it is predicted to gain under 4 meV more in the first or 8 meV in the second, and that gain is counted. One that runs out of steps may have up to 50 meV left. The size correction (after Kumagai and Oba) uses a static permittivity of 18 to 35 by axis.", "Only its likeliest places were calculated, so a lower one may have been missed. Only the nearest neighbours are listed, so longer bonds may be left out.", "In such a compound of Ta, HSE06's gap may be too wide as well as too narrow, and the levels' depths err with it.", "The remaining notes are on the crystal's structure and ground state.", "In a wide-gap oxide of Ti, V, Nb, Ta, Mo or W, the gap in r²SCAN is typically 0 to 15% below the measured edge of absorption, by our tests."], "caution": "Some of these results are doubtful; see the notes after them.", "values": {"host_band_gap_eV": 4.28, "stable_charges": null, "transition_levels": [{"charges": "+1/-1", "above_valence_band_eV": null, "below_conduction_band_eV": null}]}, "structure": {"cell": {"a": 6.468, "c": 5.914}, "sites": [["Al", "4a", 0, 0, 0], ["Ta", "4a", 0, 0, 0.4895], ["O", "8b", 0, 0.1941, 0.7623], ["O", "8b", 0, 0.1997, 0.2486]], "relaxed_in": "r²SCAN", "starting_structure": "a calculated one from the Alexandria database"}, "ground_state": {"method": "r²SCAN", "program": "our DFT code", "energy_above_hull_meV_per_atom": 42, "magnetic_order": "none"}, "notes_on_the_results": {"notes": ["VASP then ran HSE06 on three of the defect's structures and on the perfect cell, with the atoms held. Those are the states that were stable in r²SCAN or might become so, and the hybrid hasn't tested any other charge. The valence-band top is the perfect cell's highest level, moved by r²SCAN's step from its k-point to the true top, and the gap of 4.3 eV is HSE06's by our DFT code. These values leave out spin–orbit coupling, which narrows the ground state's gap by 0.03 eV.", "As the Fermi level rises through the gap, the defect's charge seems to go from +1 to −1. (+1/−1) isn't settled: at a charge of 0, the study in r²SCAN, with self-interaction taken out, traps its electron, and the hybrid binds it less than that study does, and by under 0.6 eV if at all, on a structure from that study. Whatever that state's energy, the charges +1 and −1 cross 4.02 eV above the valence-band top and 0.26 eV below the conduction-band bottom, so the donor level is at least that deep. The charge of −1 may not be stable at all, since the state at a charge of 0 may lie lower.", "Counting from the valence-band top, the study from r²SCAN's energies, in the same gap, has (+1/0) at 3.65 eV; (0/−1) unsettled at 4.26 eV. That study's energy at a charge of 0 isn't plain r²SCAN's, whose self-interaction tends to spread a carrier. The trapped electron's energy is taken from its orbital, as calculated in the same structure without that carrier.", "At a charge of +1, it has 1 O at 0.99 Å. At a charge of −1, it has 2 Ta at 1.69 to 1.76 Å and 4 O at 1.83 to 2.05 Å.", "With self-interaction taken out, the study in r²SCAN traps an electron 0.63 eV from the conduction-band bottom, at a charge of 0. Methods can differ by half an eV or more on such a carrier, even on one structure.", "These further numbers aren't settled. A state at a charge of 0 isn't counted, since a carrier is bound less than in r²SCAN with its self-interaction taken out. If it is counted, then by HSE06's own states, at +1, 0 and −1, the metastable (+1/0) lies 0.25 eV below the conduction-band bottom.", "The remaining notes are on the crystal's structure and ground state.", "The crystal lies 42 meV per atom above another structure of this formula, a measured one (COD 9004254) in space group Pbcn."], "on_the_method": {"known_error": "This sort of defect wasn't checked systematically, but donors' levels deeper than 0.1 eV were 0.3 eV from measured ones on average, and anion vacancies' 0.5 eV."}}, "run_times": {"this_property": ["Our DFT code, r²SCAN single point (12 atoms, 72 k-points): 15 s on 4 vCPUs (Intel Xeon).", "Our DFT code, HSE06 single point (12 atoms, 45 k-points): 11 s on 16 vCPUs (AMD EPYC).", "Our DFT code, r²SCAN single point with band energies (12 atoms, 192 k-points, bands at 4 k-points): 7 s on 4 vCPUs (Intel Xeon).", "Our DFT code, r²SCAN DFPT Γ-point phonons, permittivity and Born charges with their ground state (12 atoms, 72 k-points, further k-points of its own for the field's response): 22 s on 16 vCPUs (AMD EPYC).", "pydefect, finite-size charge corrections, 22 runs: 2 to 3 s each on 4 vCPUs, summing to 51 s.", "Its runs, timed or not, include those on the perfect crystal, and the semilocal search for the defect's structures."]}}